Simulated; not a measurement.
{"title": "Ga dissolved in HfB₂", "series": ["Ga in conducting borides, oxides and phosphides, between the sites", "Ga in conducting borides, oxides and phosphides, on a metal's site", "Ga in conducting borides, oxides and phosphides, on a non-metal's site", "Guests in HfB₂, between the sites", "Guests in HfB₂, on the B site", "Guests in HfB₂, on the Hf site"], "method": "Plane-wave PAW DFT in our DFT code, in a neutral periodic cell of the ideal crystal, of fixed size, at 0 K, with no zero-point energy or spin–orbit coupling. The learned potential PET-OMat-S 1.0 proposed starting structures, and gives none of the values. r²SCAN relaxed them with quicker settings: a 2×2×2 k-mesh, a smearing of 0.2 eV, coarser grids, larger cores for a host's late metals, and plane waves that fade out around 390 eV. r²SCAN's energies are single points at those structures, on a 5×5×5 mesh (interpolated from a coarser one) with that cutoff at 390 eV and a search for lower electronic and magnetic states, and are extrapolated from a smearing of 0.1 eV to none. PBEsol, RPBE and optB86b-vdW gave single points on the coarse mesh, with spin only where r²SCAN has moments and with those structures stretched to each one's own lattice, and take r²SCAN's correction for the mesh. As a second code, VASP repeated r²SCAN's single points on the coarse mesh, at 600 eV and with its own PAW datasets, and takes the same correction. It's left out where its run seems to have lost the guest's moment, or didn't converge.", "definitions": "A solution energy is that of putting one guest atom in the crystal, and is positive where that costs energy. The guest comes from orthorhombic (α) Ga. A removed host atom goes to a reservoir at either of two limits. Each is where the host meets that pure element (hexagonal close-packed Hf; α-rhombohedral B) or, if that comes first, where the other element's vacancies cost nothing. Each method has its own limits, which are named as in r²SCAN. These are outer bounds, which ignore antisites, the host's other compounds and any that the guest would form. A relaxation volume is by how much the defect would swell the crystal at a fixed shape (which the bulk modulus also assumes), from the cell's pressure. The strain energy is roughly what that swelling would take off the solution energy, and hasn't been taken off. A route's highest saddle includes the making of any vacancy, and so is its activation energy in equilibrium, along its easiest direction. Routes and sites that aren't listed aren't compared, and may be lower.", "known_errors": "These solution energies haven't been checked against measurements. Interstitials' barriers in compounds haven't been checked against measurements. In compounds, activation energies were on average 51% off the measured ones, and 9 of 10 were too high. That misses our mark for the values. In tests, a final mesh 1.6 times as dense moved 9 solution energies by 0.03 eV on average (0.9% of their size, and 0.06 eV at most). Cells of twice the size moved 15 solution energies by 0.05 eV on average (1.4% of their size, and 0.19 eV at most). VASP in our DFT code's place moved 9 solution energies by 0.01 eV on average (0.3% of their size, and 0.03 eV at most).", "doubts": ["Some of these results are doubtful; see the notes after them."], "host": {"name": "HfB₂", "structure": "AlB₂ type", "space_group": "P6/mmm (191)", "r²SCAN lattice constants, Å": [3.137, 3.137, 3.479], "r²SCAN bulk modulus, GPa": 258, "supercell": "192 sites, at least 12.55 Å from their images", "formation energy, eV per atom": {"r²SCAN": -1.07, "PBEsol": -1.08, "RPBE": -0.98, "optB86b-vdW": -1.04, "r²SCAN in VASP": -1.09}, "r²SCAN mean Bader charges, e": {"Hf": 1.7, "B": -0.85}, "r²SCAN chemical potentials, in eV from the pure elements'": {"Hf-rich": {"Hf": 0.0, "B": -1.6}, "B-rich": {"Hf": -3.21, "B": 0.0}}}, "sites": {"on the Hf site": {"solution energy, eV": {"against pure Hf": {"r²SCAN": 5.48, "PBEsol": 5.35, "RPBE": 5.12, "optB86b-vdW": 5.31, "r²SCAN in VASP": 5.55}, "Hf-rich": {"r²SCAN": 5.48, "PBEsol": 5.35, "RPBE": 5.12, "optB86b-vdW": 5.31, "r²SCAN in VASP": 5.55}, "B-rich": {"r²SCAN": 2.27, "PBEsol": 2.11, "RPBE": 2.18, "optB86b-vdW": 2.19, "r²SCAN in VASP": 2.29}}, "agreement": "r²SCAN, PBEsol, RPBE and optB86b-vdW put its value against pure Hf from 5.12 to 5.48 eV, a spread of 7% of r²SCAN's value.", "in r²SCAN": {"guest's nearest atoms' distances, Å": {"B": [2.51, 2.51, 2.51, 2.52, 2.52, 2.52, 2.52, 2.52, 2.52, 2.53, 2.53, 2.53], "Hf": [3.09, 3.09, 3.1, 3.1, 3.11, 3.11]}, "guest's Bader charge, e": 1.03, "guest's Bader volume, Å³": 10.5, "guest's moment, μB": 0.0, "relaxation volume, Å³": -1.8, "those distances in the perfect crystal, Å": {"B": [2.51, 2.51, 2.51, 2.51, 2.51, 2.51, 2.51, 2.51, 2.51, 2.51, 2.51, 2.51], "Hf": [3.14, 3.14, 3.14, 3.14, 3.14, 3.14]}, "guest's distance from the site, Å": 0.01, "largest move of a host atom, Å": 0.03, "strain energy of the fixed cell, eV": 0.0, "atoms around the guest (x y z from it, Å)": "B -1.55 -0.89 1.76; B 0.01 -1.79 1.76; B -1.55 0.91 1.76; B -1.55 -0.89 -1.77; B 0.01 -1.79 -1.77; B 1.57 -0.89 1.76; B -1.55 0.91 -1.77; B 0.01 1.81 1.76; B 1.57 0.91 1.76; B 1.57 -0.89 -1.77; B 0.01 1.81 -1.77; B 1.57 0.91 -1.77; Hf -1.54 -2.68 0.00; Hf -3.09 0.01 0.00; Hf 1.56 -2.68 0.00; Hf -1.54 2.69 0.00; Hf 3.11 0.01 0.00; Hf 1.56 2.69 0.00"}}, "on the B site": {"solution energy, eV": {"against pure B": {"r²SCAN": 3.34, "PBEsol": 3.35, "RPBE": 3.44, "optB86b-vdW": 3.39, "r²SCAN in VASP": 3.36}, "Hf-rich": {"r²SCAN": 1.74, "PBEsol": 1.73, "RPBE": 1.97, "optB86b-vdW": 1.82, "r²SCAN in VASP": 1.73}, "B-rich": {"r²SCAN": 3.34, "PBEsol": 3.35, "RPBE": 3.44, "optB86b-vdW": 3.39, "r²SCAN in VASP": 3.36}}, "agreement": "r²SCAN, PBEsol, RPBE and optB86b-vdW put its value against pure B from 3.34 to 3.44 eV, a spread of 3% of r²SCAN's value.", "in r²SCAN": {"guest's nearest atoms' distances, Å": {"B": [1.98, 1.99, 1.99]}, "guest's Bader charge, e": -0.58, "guest's Bader volume, Å³": 12.5, "guest's moment, μB": 0.0, "relaxation volume, Å³": 10.9, "those distances in the perfect crystal, Å": {"B": [1.81, 1.81, 1.81]}, "guest's distance from the site, Å": 0.0, "largest move of a host atom, Å": 0.17, "strain energy of the fixed cell, eV": 0.05, "atoms around the guest (x y z from it, Å)": "B -1.72 -0.99 0.00; B 1.72 -0.99 0.00; B 0.00 1.99 0.00; Hf 0.00 -1.86 1.79; Hf 1.61 0.93 1.79; Hf 0.00 -1.86 -1.79; Hf -1.62 0.93 1.79; Hf -1.62 0.93 -1.79; Hf 1.61 0.93 -1.79; B 1.58 2.75 0.00; B 3.17 -0.01 0.00; B -1.58 2.75 0.00; B 1.59 -2.74 0.00; B -1.59 -2.74 0.00; B -3.17 -0.01 0.00; B 0.00 0.00 -3.48; B 0.00 0.00 3.48"}}, "added, as an interstitial": {"solution energy, eV": {"r²SCAN": 9.16, "PBEsol": 9.1, "RPBE": 8.89, "optB86b-vdW": 8.95, "r²SCAN in VASP": 9.16}, "agreement": "r²SCAN, PBEsol, RPBE and optB86b-vdW put it from 8.89 to 9.16 eV, a spread of 3% of r²SCAN's value.", "in r²SCAN": {"form": "The guest is on a site of B, 0.04 Å from its centre. Empty or shared site: B (1.8 Å from the guest). An atom of B (2.1 Å from the guest) lies off the sites, 1.43 Å from an atom of B. An atom of B (2.1 Å from the guest) lies off the sites, 1.43 Å from an atom of B.", "guest's nearest atoms' distances, Å": {"B": [2.01, 2.01, 2.07, 2.08], "Hf": [2.6, 2.6]}, "guest's moment, μB": 0.0, "relaxation volume, Å³": 23.8, "atoms around the guest (x y z from it, Å)": "B -1.74 -1.02 0.00; B 1.74 -1.02 0.00; B -0.71 1.94 0.00; B 0.72 1.95 0.00; Hf 0.00 -1.88 -1.79; Hf 0.00 -1.88 1.79; Hf -1.69 0.87 1.82; Hf -1.69 0.87 -1.82; Hf 1.69 0.87 -1.82; Hf 1.69 0.87 1.82; B 1.59 -2.76 0.00; B -1.59 -2.76 0.00; B 3.21 -0.04 0.00; B -3.21 -0.04 0.00; B -1.95 2.79 0.00; B 1.96 2.80 0.00; B 0.00 -0.03 3.48; B 0.00 -0.03 -3.48", "strain energy of the fixed cell, eV": 0.24}}}, "compared": {"Hf-rich": {"lowest of these sites": {"r²SCAN": "B site", "PBEsol": "B site", "RPBE": "B site", "optB86b-vdW": "B site", "r²SCAN in VASP": "B site"}, "each route's highest saddle over the guest on its lowest site, eV": {"as an interstitial": {"r²SCAN": 12.06, "PBEsol": 11.71, "RPBE": 11.5, "optB86b-vdW": 11.57, "r²SCAN in VASP": 12.14}, "by Hf vacancies": {"r²SCAN": 13.07, "PBEsol": 13.63, "RPBE": 12.01, "optB86b-vdW": 12.92, "r²SCAN in VASP": 13.21}}, "lowest of these routes": {"r²SCAN": "as an interstitial", "PBEsol": "as an interstitial", "RPBE": "as an interstitial", "optB86b-vdW": "as an interstitial", "r²SCAN in VASP": "as an interstitial"}}, "B-rich": {"lowest of these sites": {"r²SCAN": "Hf site", "PBEsol": "Hf site", "RPBE": "Hf site", "optB86b-vdW": "Hf site", "r²SCAN in VASP": "Hf site"}, "each route's highest saddle over the guest on its lowest site, eV": {"as an interstitial": {"r²SCAN": 11.53, "PBEsol": 11.33, "RPBE": 11.29, "optB86b-vdW": 11.21, "r²SCAN in VASP": 11.58}, "by Hf vacancies": {"r²SCAN": 6.11, "PBEsol": 6.78, "RPBE": 5.93, "optB86b-vdW": 6.31, "r²SCAN in VASP": 6.14}}, "lowest of these routes": {"r²SCAN": "by Hf vacancies", "PBEsol": "by Hf vacancies", "RPBE": "by Hf vacancies", "optB86b-vdW": "by Hf vacancies", "r²SCAN in VASP": "by Hf vacancies"}}}, "notes_on_the_results": {"doubts": ["The route as an interstitial has doubts, which its own record lists.", "The route by Hf vacancies has doubts, which its own record lists."]}, "run_times": ["r²SCAN relaxation of the perfect supercell, in our DFT code (192 atoms): 156 s on 16 vCPUs (AMD EPYC).", "r²SCAN single points at the full cutoff, on the fine mesh with a search for lower electronic states, and on the coarse mesh, in our DFT code (192 atoms): 618 s on 32 vCPUs (AMD EPYC).", "single points in PBEsol, RPBE, optB86b-vdW, in our DFT code (192 atoms): 311 s on 8 vCPUs (AMD EPYC).", "relaxations of a reference crystal or molecule in each functional, in our DFT code, 8 runs (2 to 36 atoms): 8 to 217 s each on 8 vCPUs (AMD EPYC, Intel Xeon).", "a search for single sites' forms with the learned potential PET-OMat-S 1.0, which only proposes structures, 2 runs (192 atoms): 126 to 136 s each on 4 vCPUs (AMD EPYC).", "r²SCAN relaxations of one site, in our DFT code, 2 runs (192 atoms): 218 to 223 s each on 8 vCPUs (AMD EPYC 9755).", "r²SCAN single points at the full cutoff, on the fine mesh with a search for lower electronic states, and on the coarse mesh, in our DFT code, 4 runs (192 to 193 atoms): 40 to 43 s each on one H100.", "single points in PBEsol, RPBE, optB86b-vdW, in our DFT code, 3 runs (192 to 193 atoms): 13 to 20 s each on one H100.", "a search for forms and paths with the learned potential PET-OMat-S 1.0, which only proposes structures (193 atoms): 7,349 s on 8 vCPUs (AMD EPYC).", "a stretch of the search for the lowest path, which is many r²SCAN relaxations and elastic bands, in our DFT code, 3 runs (193 atoms): 1,272 to 2,789 s each on one H100.", "a search for forms and paths with the learned potential PET-MAD-S 1.6, which only proposes structures (193 atoms): 8,866 s on 8 vCPUs (AMD EPYC)."]}